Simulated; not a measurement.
{"material": "amorphous Nb₄₉Ta₃₁Zr₂₀ oxide", "family": "optical oxide films and glasses", "design": {"base": "Nb", "second": "Ta", "second_percent": 31, "third": "Zr", "third_percent": 20, "fourth": null, "fourth_percent": 0}, "nominal_atomic_percent": {"Nb": 14.41, "O": 70.59, "Ta": 9.12, "Zr": 5.88}, "method": "One cell of this glass, which learned potentials quenched from the melt and DFT then relaxed. One cell's values scatter about the glass's. Springs kept the hot anions from pairing. So fast a quench leaves more disorder than a real glass has, and the composition may really crystallise or unmix. VASP then calculated the cells in r²SCAN+rVV10 at one k-point, without spin. A cell counts as relaxed if no force is over 0.15 eV/Å. A learned potential proposes how the ions follow a strain or a field, and directions in which it slides are pinned. That can leave one cell's modulus a fifth too high. The moduli are Voigt's averages, an upper bound. Neighbours are counted within 1.32 times the cation's usual distance to its three nearest anions, and their means are over the cations. The mean bond length averages each kind of bond's median. The formation energy is from the elements' crystals and molecules, whose runs had their own cutoff and k-meshes, with no correction. The electrons' responses are plain r²SCAN's. The spectrum is of independent electrons on a finer mesh, with the empty bands raised by HSE06's shift. Tauc's line is fitted where α is 30,000 to 200,000 per cm, and no gap is given where it ends well below the cells' lowest transitions. The index is at 633 nm, from ε∞ in a finite field, with that spectrum's dispersion.", "check_against_measurements": {"summary": "Against measurements on dense films and bulk glasses of oxides and oxynitrides, this method's mean error, and its root-mean-square error in a change, were: density 1% low and 5% (45 cases); Young's modulus 18% low and 21% (29 cases); index 1% high and 3% (34 cases); dielectric constant κ 3% low and 37% (76 cases); Tauc gap 13% low and 23% (31 cases, and 1 with no value). Over amorphous materials of all sorts, they were 1% high and 2% for 50 bond lengths, and 1% high and 13% for 53 coordination numbers. No formation energy or thermal conductivity was compared.", "properties": {"density": {"bar": "met", "least_change_taken_as_resolved": "12%"}, "Young's modulus": {"bar": "missed, with an error in a change of 21% (23% among films), against a bar of 11% and 64% for predicting no change", "least_change_taken_as_resolved": "26%"}, "refractive index": {"bar": "missed, with an error in a change of 4.1% among films, against a bar of 3.5% and 19% for predicting no change", "least_change_taken_as_resolved": "7%"}, "dielectric constant κ": {"bar": "missed, with an error in a change of 37% (45% among films), against a bar of 15% and 90% for predicting no change", "least_change_taken_as_resolved": "57%"}, "Tauc gap": {"bar": "missed, with an error in a change of 23%, against a bar of 9% and 39% for predicting no change", "least_change_taken_as_resolved": "26%"}, "mean bond length": {"bar": "missed, with an error in a change of 2.7% among films, against a bar of 2% and 22% for predicting no change", "least_change_taken_as_resolved": "4%"}, "mean coordination number": {"bar": "missed, with an error in a change of 13% (15% among films), against a bar of 10% and 69% for predicting no change", "least_change_taken_as_resolved": "17%"}}}, "atoms_in_the_cell": {"Nb": 15, "O": 72, "Ta": 9, "Zr": 6}, "density_g_per_cm3": 5.395, "youngs_modulus_gpa": 80.592, "mean_coordination": 5.867, "mean_bond_length_angstrom": 2.012, "formation_energy_ev_per_atom": -3.025, "bulk_modulus_gpa": 53.081, "shear_modulus_gpa": 32.316, "failures": [], "structure_from_the_learned_potential": {"cubic_cell_side_angstrom": 11.458, "positions_angstrom": {"Nb": [[8.363, 0.955, 8.991], [1.085, 8.069, 7.551], [5.556, 7.788, 0.868], [6.728, 3.892, 2.171], [3.554, 7.369, 4.997], [7.668, 3.725, 7.641], [2.309, 8.863, 1.768], [1.913, 2.03, 5.354], [1.509, 2.736, 8.492], [5.93, 3.465, 10.215], [7.024, 5.754, 4.677], [9.69, 6.49, 3.407], [5.865, 11.321, 11.38], [8.114, 0.333, 2.919], [7.379, 0.809, 5.886]], "O": [[0.936, 7.56, 1.62], [4.385, 4.34, 10.466], [5.535, 0.392, 6.943], [9.241, 5.935, 5.247], [10.292, 9.449, 0.283], [11.213, 4.551, 0.515], [3.274, 10.531, 2.426], [5.785, 4.509, 3.902], [5.652, 7.06, 4.905], [1.936, 4.529, 8.934], [1.575, 0.734, 0.648], [0.733, 11.052, 9.68], [5.779, 8.764, 2.453], [5.624, 2.926, 8.308], [2.219, 7.077, 6.22], [9.228, 6.677, 1.459], [3.579, 10.647, 9.044], [6.617, 11.168, 4.496], [1.125, 0.86, 4.129], [8.546, 1.986, 7.265], [2.452, 1.633, 9.59], [0.79, 10.195, 2.428], [11.431, 6.145, 8.183], [8.363, 9.885, 3.152], [2.706, 8.249, 3.674], [9.832, 0.445, 9.891], [4.536, 9.101, 5.665], [7.341, 2.243, 2.578], [10.857, 8.057, 6.589], [11.336, 3.107, 9.343], [9.03, 9.564, 9.068], [4.88, 7.005, 10.431], [3.719, 7.614, 1.231], [7.351, 4.2, 0.274], [7.787, 8.98, 5.953], [1.899, 9.659, 6.999], [0.713, 2.105, 6.797], [6.948, 5.061, 9.203], [6.563, 2.554, 5.971], [7.786, 7.342, 3.774], [7.92, 2.71, 9.506], [6.453, 6.23, 1.4], [5.881, 1.952, 11.177], [6.975, 5.092, 6.459], [2.403, 4.632, 2.052], [4.079, 0.199, 0.083], [6.922, 0.032, 9.743], [0.042, 8.608, 9.179], [3.555, 5.644, 4.217], [4.693, 6.147, 8.071], [8.73, 1.092, 4.636], [2.242, 9.603, 0.027], [8.034, 7.267, 8.023], [1.588, 5.968, 11.029], [2.413, 7.552, 8.817], [9.277, 4.499, 7.668], [5.784, 9.458, 11.319], [3.084, 2.025, 2.765], [9.538, 5.765, 10.242], [4.894, 3.681, 1.858], [6.847, 11.451, 1.471], [10.415, 8.146, 3.545], [5.961, 8.78, 8.318], [7.282, 7.395, 10.722], [8.12, 4.872, 3.195], [1.884, 3.613, 4.483], [3.093, 3.006, 7.214], [9.762, 0.263, 2.147], [4.183, 2.687, 4.935], [3.216, 0.689, 6.217], [8.061, 11.14, 7.352], [11.239, 5.52, 3.044]], "Ta": [[6.102, 6.851, 8.959], [0.952, 5.59, 1.455], [2.456, 11.269, 10.469], [7.7, 9.188, 7.765], [2.084, 0.497, 2.408], [3.673, 3.895, 3.386], [10.647, 9.998, 10.004], [8.219, 5.997, 0.052], [4.688, 2.138, 6.687]], "Zr": [[3.79, 10.394, 7.06], [10.348, 9.712, 2.247], [3.182, 5.996, 9.694], [9.766, 6.493, 7.157], [6.605, 8.979, 4.25], [11.446, 5.014, 9.94]]}}, "structure_relaxed_by_dft": {"cubic_cell_side_angstrom": 11.327, "positions_angstrom": {"Nb": [[8.074, 0.972, 9.025], [1.17, 8.049, 7.657], [5.341, 7.596, 0.868], [6.586, 3.993, 2.193], [3.422, 7.43, 4.877], [7.854, 3.584, 7.397], [2.125, 8.662, 1.646], [2.188, 1.796, 5.175], [1.51, 2.614, 8.256], [6.115, 3.445, 10.029], [6.876, 5.815, 4.744], [9.531, 6.456, 3.395], [5.465, 11.078, 10.902], [7.667, 0.386, 2.645], [7.622, 0.523, 5.83]], "O": [[0.815, 7.308, 1.414], [4.441, 4.005, 10.294], [5.786, 0.375, 7.148], [9.191, 6.12, 5.302], [10.062, 9.327, 0.326], [10.832, 4.456, 0.406], [3.269, 10.262, 2.347], [5.616, 4.64, 3.85], [5.475, 7.068, 5.013], [1.778, 4.466, 8.522], [1.468, 0.806, 0.704], [0.631, 11.109, 9.601], [5.53, 8.505, 2.479], [5.885, 3.089, 8.069], [2.214, 7.132, 6.194], [8.971, 6.521, 1.435], [3.937, 10.833, 9.304], [6.422, 11.269, 4.252], [1.196, 0.562, 4.16], [8.659, 1.858, 7.184], [2.428, 1.748, 9.579], [0.727, 10.054, 2.277], [0.02, 6.257, 8.152], [8.036, 9.779, 2.977], [2.422, 8.188, 3.572], [9.421, 0.364, 10.003], [4.393, 9.171, 5.463], [7.238, 2.314, 2.617], [10.83, 8.19, 6.664], [11.18, 2.942, 9.098], [9.137, 9.066, 8.873], [4.728, 6.777, 10.305], [3.518, 7.349, 1.201], [7.313, 4.047, 0.278], [7.316, 9.614, 6.04], [2.153, 9.658, 7.365], [0.957, 1.769, 6.629], [6.887, 5.2, 9.356], [6.772, 2.374, 5.794], [7.64, 7.42, 3.914], [8.118, 2.934, 9.276], [6.294, 6.007, 1.335], [6.349, 1.525, 10.212], [6.939, 5.005, 6.42], [2.232, 4.355, 2.037], [3.974, 0.545, 0.274], [6.933, 10.622, 9.407], [0.31, 8.569, 9.344], [3.391, 5.702, 4.064], [4.624, 5.9, 7.899], [8.844, 0.678, 4.556], [2.202, 9.552, 11.287], [7.648, 7.372, 7.774], [1.547, 5.571, 10.841], [2.491, 7.311, 8.811], [9.35, 4.604, 7.535], [5.288, 9.289, 11.244], [3.052, 1.856, 3.01], [9.415, 5.941, 9.966], [4.808, 3.541, 1.881], [6.633, 0.025, 1.104], [10.249, 8.123, 3.433], [5.563, 8.738, 8.142], [7.089, 7.485, 10.666], [7.977, 4.919, 3.319], [1.935, 3.525, 4.587], [3.324, 2.818, 7.278], [9.402, 0.362, 1.982], [4.289, 2.729, 4.896], [3.561, 0.582, 6.099], [8.467, 11.02, 7.512], [11.034, 5.408, 3.017]], "Ta": [[5.886, 6.828, 8.784], [0.798, 5.355, 1.387], [2.337, 0.004, 10.459], [7.46, 9.36, 7.954], [2.098, 0.347, 2.421], [3.571, 3.917, 3.428], [10.505, 9.875, 9.942], [8.05, 5.975, 11.229], [4.912, 2.075, 6.581]], "Zr": [[4.065, 10.212, 7.215], [10.046, 9.776, 2.248], [3.125, 5.643, 9.53], [9.623, 6.705, 7.239], [6.394, 9.042, 4.208], [11.2, 4.858, 9.685]]}}, "run_times": ["melt and quench on the learned potential PET-MAD-S 1.6 (with VASP's single points, to correct its pressure), 6 runs (102 atoms): 4,000 to 9,154 s each on 4 vCPUs (AMD EPYC, Intel Xeon).", "r²SCAN+rVV10 relaxation in VASP, 6 runs (102 atoms): 447 to 1,849 s each on 16 vCPUs (AMD EPYC, Intel Xeon).", "r²SCAN response to a field in VASP, 4 runs (102 atoms): 3,177 to 4,933 s each on 16 vCPUs (AMD EPYC, Intel Xeon).", "r²SCAN response to a field in VASP (again, by damped steps, as the Born charges had missed their sum rule), 2 runs (102 atoms): 4,996 to 6,195 s each on 16 vCPUs (AMD EPYC, Intel Xeon).", "r²SCAN+rVV10 force constants in VASP, 4 runs (102 atoms): 819 to 1,054 s each on 16 vCPUs (AMD EPYC).", "r²SCAN+rVV10 elastic constants in VASP, 6 runs (102 atoms): 1,000 to 3,512 s each on 16 vCPUs (AMD EPYC, Intel Xeon).", "HSE06 levels in VASP, 4 runs (102 atoms): 278 to 356 s each on 16 vCPUs (AMD EPYC, Intel Xeon).", "r²SCAN optical spectrum in VASP, 4 runs (102 atoms): 641 to 1,116 s each on 16 vCPUs (AMD EPYC, Intel Xeon)."]}